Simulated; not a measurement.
{"material": "amorphous Si₉₁B₉ oxynitride with 68% N", "family": "silicate glasses and oxynitrides", "design": {"base": "Si", "second": "B", "second_percent": 9, "third": null, "third_percent": 0, "fourth": null, "fourth_percent": 0, "nitrogen": 68}, "nominal_atomic_percent": {"B": 3.66, "N": 40.35, "O": 18.99, "Si": 37.01}, "method": "The learned potential PET-MAD-S 1.6 cooled 6 melts of about 102 atoms (starting temperature 3700 to 4200 K) at 100 to 120 K/ps, with its pressure corrected to DFT's, to 45% of their starting temperature, and then to 300 K in a few ps. r²SCAN+rVV10 then relaxed each glass's atoms and volume at 0 K. Springs kept the hot anions from pairing. So fast a quench leaves more disorder than a real glass has, and the composition may really crystallise or unmix. VASP then calculated the cells in r²SCAN+rVV10 at one k-point, without spin. A cell counts as relaxed if no force is over 0.15 eV/Å. A learned potential proposes how the ions follow a strain or a field, and directions in which it slides are pinned. That can leave one cell's modulus a fifth too high. The moduli are Voigt's averages, an upper bound. Neighbours are counted within 1.32 times the cation's usual distance to its three nearest anions, and their means are over the cations. The mean bond length averages each kind of bond's median. The formation energy is from the elements' crystals and molecules, whose runs had their own cutoff and k-meshes, with no correction. The electrons' responses are plain r²SCAN's. The spectrum is of independent electrons on a finer mesh, with the empty bands raised by HSE06's shift. Tauc's line is fitted where α is 30,000 to 200,000 per cm, and no gap is given where it ends well below the cells' lowest transitions. The index is at 633 nm, from ε∞ in a finite field, with that spectrum's dispersion.", "check_against_measurements": {"summary": "Against measurements on dense films and bulk glasses of oxides and oxynitrides, this method's mean error, and its root-mean-square error in a change, were: density 1% low and 5% (45 cases); Young's modulus 18% low and 21% (29 cases); index 1% high and 3% (34 cases); dielectric constant κ 3% low and 37% (76 cases); Tauc gap 13% low and 23% (31 cases, and 1 with no value). Over amorphous materials of all sorts, they were 1% high and 2% for 50 bond lengths, and 1% high and 13% for 53 coordination numbers. No formation energy or thermal conductivity was compared.", "properties": {"density": {"bar": "met", "least_change_taken_as_resolved": "12%"}, "Young's modulus": {"bar": "missed, with an error in a change of 21% (23% among films), against a bar of 11% and 64% for predicting no change", "least_change_taken_as_resolved": "26%"}, "refractive index": {"bar": "missed, with an error in a change of 4.1% among films, against a bar of 3.5% and 19% for predicting no change", "least_change_taken_as_resolved": "7%"}, "dielectric constant κ": {"bar": "missed, with an error in a change of 37% (45% among films), against a bar of 15% and 90% for predicting no change", "least_change_taken_as_resolved": "57%"}, "Tauc gap": {"bar": "missed, with an error in a change of 23%, against a bar of 9% and 39% for predicting no change", "least_change_taken_as_resolved": "26%"}, "mean bond length": {"bar": "missed, with an error in a change of 2.7% among films, against a bar of 2% and 22% for predicting no change", "least_change_taken_as_resolved": "4%"}, "mean coordination number": {"bar": "missed, with an error in a change of 13% (15% among films), against a bar of 10% and 69% for predicting no change", "least_change_taken_as_resolved": "17%"}}}, "density_g_per_cm3": {"mean": 2.817, "standard_error": 0.049, "cells": 6}, "youngs_modulus_gpa": {"mean": 195.766, "standard_error": 8.993, "cells": 6}, "refractive_index": {"mean": 1.88, "standard_error": 0.019, "cells": 4}, "static_dielectric_constant": {"mean": 7.14, "standard_error": 0.305, "cells": 4}, "tauc_gap_ev": {"mean": 4.885, "standard_error": 0.167, "cells": 4}, "mean_coordination": {"mean": 3.935, "standard_error": 0.015, "cells": 6}, "mean_bond_length_angstrom": {"mean": 1.693, "standard_error": 0.001, "cells": 6}, "formation_energy_ev_per_atom": {"mean": -1.553, "standard_error": 0.015, "cells": 6}, "reuss_lower_bound_on_youngs_modulus_gpa": 187.04, "neighbours": {"B": {"N": {"number": 2.318, "median_distance_angstrom": 1.458}, "O": {"number": 0.773, "median_distance_angstrom": 1.387}}, "N": {"B": {"number": 0.207, "median_distance_angstrom": 1.458}, "Si": {"number": 2.785, "median_distance_angstrom": 1.737}}, "O": {"B": {"number": 0.147, "median_distance_angstrom": 1.387}, "Si": {"number": 1.922, "median_distance_angstrom": 1.634}}, "Si": {"N": {"number": 3.031, "median_distance_angstrom": 1.737}, "O": {"number": 0.987, "median_distance_angstrom": 1.634}}}, "spectrum": {"note": "Near and below the gap it includes the defect states that so fast a quench leaves.", "photon_energy_ev": [3.9, 4.4, 4.9, 5.4, 5.9, 6.4, 6.9, 7.4, 7.9], "epsilon_2": [0.005, 0.027, 0.105, 0.123, 0.374, 0.748, 1.174, 1.667, 2.219]}, "notes_on_the_results": {"remarks": ["HSE06's highest filled and lowest empty levels at Γ, which may be a defect's, lie 3.58, 4.41, 4.67, 3.76 eV apart in the cells. It puts the six levels on each side of the gap 0.93 eV further apart, on average, than r²SCAN does.", "Tauc's line is fitted to the cells' mean r²SCAN spectrum of independent electrons, raised by that much, where α is 30,000 to 200,000 cm⁻¹. α first reaches 10,000 cm⁻¹ at 4.85 eV and 100,000 cm⁻¹ at 6.35 eV.", "The cells' own indices are 1.826, 1.878, 1.917, 1.897, and those cells' mean density is 2.852 g/cm³."]}, "run_times": ["melt and quench on the learned potential PET-MAD-S 1.6 (with VASP's single points, to correct its pressure), 6 runs (101 to 103 atoms): 5,969 to 8,483 s each on 4 vCPUs (AMD EPYC).", "r²SCAN+rVV10 relaxation in VASP, 6 runs (101 to 103 atoms): 183 to 389 s each on 16 vCPUs (AMD EPYC, Intel Xeon).", "r²SCAN response to a field in VASP, 4 runs (101 to 103 atoms): 426 to 1,464 s each on 16 vCPUs (AMD EPYC, Intel Xeon).", "r²SCAN+rVV10 force constants in VASP, 4 runs (101 to 103 atoms): 377 to 600 s each on 16 vCPUs (AMD EPYC, Intel Xeon).", "r²SCAN+rVV10 elastic constants in VASP, 6 runs (101 to 103 atoms): 485 to 775 s each on 16 vCPUs (AMD EPYC, Intel Xeon).", "HSE06 levels in VASP, 4 runs (101 to 103 atoms): 76 to 105 s each on 16 vCPUs (Intel Xeon).", "r²SCAN optical spectrum in VASP, 4 runs (101 to 103 atoms): 302 to 453 s each on 16 vCPUs (AMD EPYC, Intel Xeon)."]}